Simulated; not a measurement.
{"material": "Cr₃Ge on H-terminated diamond(110)", "family": "contacts to diamond", "design": {"semiconductor": "diamond", "face": "(110)", "contact": "Cr3Ge", "termination": "H"}, "name": "Cr₃Ge on H-terminated diamond(110)", "semiconductor": "diamond", "semiconductor_face": "(110)", "contact": "Cr3Ge", "contact_structure": "A15", "contact_space_group": "Pm-3n", "spin": "none, so any magnetic order is left out", "terminating_element": "H", "segregated_element": null, "method": "Periodic cells of alternating semiconductor and contact, each with two interfaces and its own orientation of the contact, which takes the strain. The learned potential PET-MAD chose each cell's endings and arrangement. Our DFT code then relaxed all but the semiconductor's middle in r²SCAN (PAW, 480 eV). A barrier joins r²SCAN's Fermi level to the bulk's HSE06 band edges through the electrostatic potential in that middle, with spin–orbit coupling in the valence edge. It and the interface energy are means of the cell's two interfaces. The interface energy is against the bulk semiconductor and the strained contact, whose strain energy is the learned potential's, at the chemical potentials given, which are in the middle of any range that is left free, and against the pure element for any added atoms. That with no reservoir has each cell at the potentials that favour it least, of those that the two crystals allow. A relaxation has settled once its forces are under 0.12 eV/Å and the next step promises under 0.03 eV, or once they are under 0.35 eV/Å and two steps have gained under 0.03 eV.", "check_against_measurements": {"summary": "This method failed its comparison with measurements on such contacts. Against published hole barriers of 38 contacts on bare or terminated diamond, it was 0.62 eV off (root mean square), and 0.31 eV too high on average. The difference between two contacts or terminations was 0.66 eV off, which ties with the 0.67 eV of predicting none. Compounds and interface energies are unchecked. That comparison came before terminated faces were made to keep their order, and a rerun of most of those cases was no better. The calculated gap is 5.30 eV, against a measured 5.47 (as quoted by Baumann and Nemanich, Journal of Applied Physics 83, 2072, 1998). So these values are this method's, and aren't known to be a real contact's.", "properties": {}}, "notes": ["with one cell, the barrier is that of the arrangement found, and another search could give a different one", "every interface is clean and at 0 K; the search lets the outer 3 to 4 Å of each crystal mix, which for a reactive metal can take up most or all of the contact, as that may be only 11 Å thick", "the search is short and can miss the lowest arrangement, and the barriers have no image lowering or band bending", "the k-mesh is shifted to leave out the zone's centre, so states at a band's very edge aren't sampled; a negative barrier means that the Fermi level lies in the band, and its size is rough", "VASP supplied the band edges' small steps from the k-mesh to the true extrema, and the spin–orbit shift", "each face has one terminating atom for each of its outer atoms, and the search favoured arrangements that keep that layer on it under the contact"], "caution": "Some of these results are doubtful; see the notes after them.", "electron_barrier_eV": 4.95, "hole_barrier_eV": 0.34, "hse06_band_gap_eV": 5.3, "interface_energy_J_per_m2": 0.74, "interface_energy_with_no_reservoir_J_per_m2": 0.87, "values_are": "means over the cells", "cells_without_a_result": 0, "barrier_standard_error_eV": 0.14, "barrier_standard_error_is": "from the 0.14 eV by which such a contact's cells usually scatter", "chemical_potentials_against_the_elements_eV": {"C": 0.0, "Cr": -0.07, "Ge": -0.22}, "cells": [{"contact_face": "(110)", "contact_strains_percent": [-4.1, -4.1], "area_angstrom2": 26.9, "formula": "C84H12Cr24Ge10", "electron_barrier_eV": 4.95, "hole_barrier_eV": 0.34, "interface_energy_J_per_m2": 0.74, "rough_electron_barriers_at_the_semiconductors_upper_and_lower_faces_from_the_field_in_its_middle_eV": [4.82, 5.09], "k_mesh": [6, 4, 1], "largest_force_eV_per_angstrom": 0.18, "relaxation_settled": true, "thickest_mixed_layer_angstrom": 0.0, "contact_atoms": 34, "contact_atoms_over_3.6_angstrom_from_the_semiconductors": 34, "structure_from_the_learned_potential": {"lattice_angstrom": [[2.518, 3.561, 0.0], [-5.035, 3.561, 0.0], [-0.018, 1.769, 37.56]], "species": ["Cr", "Cr", "Cr", "Cr", "Cr", "Cr", "Ge", "Ge", "H", "H", "H", "H", "H", "H", "C", "C", "C", "C", "C", "C", "C", "C", "C", "C", "C", "C", "C", "C", "C", "C", "C", "C", "C", "C", "C", "C", "C", "C", "C", "C", "C", "C", "C", "C", "C", "C", "C", "C", "C", "C", "C", "C", "C", "C", "C", "C", "C", "C", "C", "C", "C", "C", "C", "C", "C", "C", "C", "C", "C", "C", "C", "C", "C", "C", "C", "C", "C", "C", "C", "C", "C", "C", "C", "C", "C", "C", "C", "C", "C", "C", "C", "C", "C", "C", "C", "C", "C", "C", "H", "H", "H", "H", "H", "H", "Ge", "Ge", "Cr", "Cr", "Cr", "Cr", "Cr", "Cr", "Ge", "Ge", "Cr", "Cr", "Cr", "Cr", "Cr", "Cr", "Ge", "Ge", "Cr", "Cr", "Cr", "Cr", "Cr", "Cr", "Ge", "Ge"], "cartesian_positions_angstrom": [[-1.285, 2.964, -13.313], [1.183, 3.887, -13.31], [-3.825, 3.424, -12.602], [-2.567, 5.203, -12.603], [-0.1, 4.798, -11.786], [0.003, 2.05, -11.782], [-1.952, 3.438, -10.879], [1.856, 3.409, -10.881], [-2.516, 3.249, -7.796], [-3.776, 4.765, -7.811], [-1.26, 1.199, -7.807], [-2.513, 6.816, -7.797], [-0.003, 3.254, -7.8], [-1.264, 4.752, -7.804], [-2.522, 2.645, -6.887], [1.261, 1.795, -6.891], [-2.517, 6.213, -6.886], [-0.0, 2.648, -6.891], [-1.262, 1.796, -6.893], [-1.263, 5.353, -6.892], [-3.777, 4.445, -5.662], [-2.517, 3.562, -5.665], [-5.034, 3.562, -5.658], [-1.257, 0.885, -5.665], [0.0, 3.562, -5.664], [-1.259, 4.448, -5.661], [-3.77, 5.336, -4.405], [-2.52, 2.671, -4.405], [-1.26, 5.34, -4.404], [0.005, 2.665, -4.405], [-1.26, 1.779, -4.408], [-2.517, 6.231, -4.402], [-2.518, 3.561, -3.147], [-1.259, 4.451, -3.147], [-2.518, 7.121, -3.147], [-3.777, 4.451, -3.147], [0.0, 3.561, -3.147], [-1.259, 0.89, -3.147], [-1.259, 5.341, -1.888], [-2.518, 2.67, -1.888], [-3.777, 5.341, -1.888], [-2.518, 6.231, -1.888], [-1.259, 1.78, -1.888], [0.0, 2.67, -1.888], [-2.518, 3.561, -0.629], [-1.259, 4.451, -0.629], [-2.518, 7.121, -0.629], [-3.777, 4.451, -0.629], [0.0, 3.561, -0.629], [1.259, 4.451, -0.629], [-1.259, 5.341, 0.629], [-2.518, 2.67, 0.629], [-3.777, 5.341, 0.629], [-2.518, 6.231, 0.629], [-1.259, 1.78, 0.629], [0.0, 2.67, 0.629], [-2.518, 3.561, 1.888], [-1.259, 4.451, 1.888], [-2.518, 7.121, 1.888], [-3.777, 4.451, 1.888], [0.0, 3.561, 1.888], [1.259, 4.451, 1.888], [-1.259, 5.341, 3.147], [-2.518, 2.67, 3.147], [-3.777, 5.341, 3.147], [-2.518, 6.231, 3.147], [-1.259, 1.78, 3.147], [0.0, 2.67, 3.147], [-1.261, 4.452, 4.404], [1.255, 4.45, 4.406], [-3.777, 4.452, 4.409], [-0.001, 0.001, 4.407], [-0.004, 3.559, 4.406], [-2.518, 3.56, 4.406], [-0.004, 2.67, 5.663], [-1.262, 5.339, 5.661], [-2.521, 2.67, 5.664], [-2.518, 6.23, 5.664], [-3.779, 5.343, 5.666], [-1.261, 1.778, 5.664], [-0.008, 3.558, 6.92], [-5.042, 3.56, 6.918], [-1.266, 4.45, 6.917], [-3.782, 4.451, 6.921], [-2.525, 3.558, 6.923], [1.251, 4.45, 6.921], [-2.528, 6.228, 8.179], [-1.27, 1.781, 8.18], [-3.786, 5.345, 8.18], [-1.269, 5.342, 8.179], [-0.011, 2.666, 8.177], [-2.528, 2.666, 8.181], [1.244, 4.431, 9.409], [-3.791, 4.436, 9.41], [-0.015, 3.576, 9.408], [-1.275, 4.43, 9.407], [-2.535, 3.577, 9.412], [-0.013, 0.017, 9.409], [-1.27, 1.466, 10.324], [-0.019, 2.979, 10.323], [-3.783, 5.039, 10.321], [-1.275, 5.032, 10.318], [-2.537, 2.986, 10.332], [-2.531, 6.537, 10.321], [-1.936, 5.174, 13.386], [-0.713, 1.648, 13.389], [-3.791, 3.818, 14.284], [1.142, 3.008, 14.288], [-1.324, 3.413, 15.109], [-0.068, 5.193, 15.109], [-2.608, 5.656, 15.818], [-0.044, 1.173, 15.822], [0.569, 3.41, 16.749], [-3.22, 3.42, 16.748], [-1.327, 4.751, 17.577], [-1.325, 2.077, 17.58], [-3.843, 5.194, 18.386], [-2.585, 6.974, 18.387], [-0.068, 3.86, 19.182], [-2.584, 2.968, 19.184], [-1.955, 5.194, 20.033], [-0.696, 1.635, 20.034], [1.192, 2.969, 20.882], [-3.846, 3.859, 20.885], [-1.325, 3.413, 21.68], [-0.067, 5.193, 21.681], [-2.583, 5.637, 22.487], [-0.068, 1.19, 22.489], [0.557, 3.417, 23.317], [-3.208, 3.411, 23.315]]}, "structure_relaxed_in_r2scan": {"lattice_angstrom": [[2.518, 3.561, 0.0], [-5.035, 3.561, 0.0], [-0.018, 1.764, 37.506]], "species": ["Cr", "Cr", "Cr", "Cr", "Cr", "Cr", "Ge", "Ge", "H", "H", "H", "H", "H", "H", "C", "C", "C", "C", "C", "C", "C", "C", "C", "C", "C", "C", "C", "C", "C", "C", "C", "C", "C", "C", "C", "C", "C", "C", "C", "C", "C", "C", "C", "C", "C", "C", "C", "C", "C", "C", "C", "C", "C", "C", "C", "C", "C", "C", "C", "C", "C", "C", "C", "C", "C", "C", "C", "C", "C", "C", "C", "C", "C", "C", "C", "C", "C", "C", "C", "C", "C", "C", "C", "C", "C", "C", "C", "C", "C", "C", "C", "C", "C", "C", "C", "C", "C", "C", "H", "H", "H", "H", "H", "H", "Ge", "Ge", "Cr", "Cr", "Cr", "Cr", "Cr", "Cr", "Ge", "Ge", "Cr", "Cr", "Cr", "Cr", "Cr", "Cr", "Ge", "Ge", "Cr", "Cr", "Cr", "Cr", "Cr", "Cr", "Ge", "Ge"], "cartesian_positions_angstrom": [[-1.27, 2.962, -13.261], [1.175, 3.904, -13.26], [-3.824, 3.433, -12.528], [-2.565, 5.213, -12.528], [-0.072, 4.786, -11.666], [-0.021, 2.08, -11.666], [-1.962, 3.451, -10.856], [1.868, 3.414, -10.855], [-2.51, 3.242, -7.812], [-3.777, 4.768, -7.82], [-1.259, 1.204, -7.814], [-2.516, 6.808, -7.81], [-0.004, 3.247, -7.815], [-1.262, 4.764, -7.814], [-2.516, 2.649, -6.896], [1.259, 1.796, -6.9], [-2.517, 6.211, -6.896], [-0.001, 2.65, -6.901], [-1.259, 1.795, -6.897], [-1.258, 5.358, -6.898], [-3.775, 4.446, -5.668], [-2.517, 3.561, -5.667], [-5.034, 3.562, -5.665], [-1.259, 0.884, -5.666], [0.0, 3.562, -5.67], [-1.258, 4.448, -5.667], [-3.775, 5.338, -4.408], [-2.518, 2.669, -4.406], [-1.261, 5.34, -4.406], [0.001, 2.669, -4.408], [-1.258, 1.778, -4.408], [-2.519, 6.232, -4.405], [-2.518, 3.561, -3.147], [-1.259, 4.451, -3.147], [-2.518, 7.121, -3.147], [-3.777, 4.451, -3.147], [0.0, 3.561, -3.147], [-1.259, 0.89, -3.147], [-1.259, 5.341, -1.888], [-2.518, 2.67, -1.888], [-3.777, 5.341, -1.888], [-2.518, 6.231, -1.888], [-1.259, 1.78, -1.888], [0.0, 2.67, -1.888], [-2.518, 3.561, -0.629], [-1.259, 4.451, -0.629], [-2.518, 7.121, -0.629], [-3.777, 4.451, -0.629], [0.0, 3.561, -0.629], [1.259, 4.451, -0.629], [-1.259, 5.341, 0.629], [-2.518, 2.67, 0.629], [-3.777, 5.341, 0.629], [-2.518, 6.231, 0.629], [-1.259, 1.78, 0.629], [0.0, 2.67, 0.629], [-2.518, 3.561, 1.888], [-1.259, 4.451, 1.888], [-2.518, 7.121, 1.888], [-3.777, 4.451, 1.888], [0.0, 3.561, 1.888], [1.259, 4.451, 1.888], [-1.259, 5.341, 3.147], [-2.518, 2.67, 3.147], [-3.777, 5.341, 3.147], [-2.518, 6.231, 3.147], [-1.259, 1.78, 3.147], [0.0, 2.67, 3.147], [-1.258, 4.45, 4.404], [1.26, 4.449, 4.406], [-3.774, 4.45, 4.408], [0.003, 0.0, 4.407], [0.0, 3.56, 4.406], [-2.516, 3.56, 4.406], [0.0, 2.67, 5.663], [-1.257, 5.34, 5.661], [-2.516, 2.67, 5.664], [-2.515, 6.231, 5.665], [-3.775, 5.343, 5.665], [-1.257, 1.778, 5.664], [0.001, 3.56, 6.92], [-5.033, 3.562, 6.921], [-1.256, 4.453, 6.92], [-3.774, 4.452, 6.923], [-2.514, 3.561, 6.923], [1.26, 4.451, 6.922], [-2.514, 6.228, 8.182], [-1.258, 1.783, 8.183], [-3.773, 5.347, 8.182], [-1.258, 5.343, 8.182], [0.001, 2.666, 8.179], [-2.517, 2.666, 8.182], [1.259, 4.43, 9.412], [-3.774, 4.433, 9.41], [-0.0, 3.573, 9.414], [-1.257, 4.43, 9.411], [-2.516, 3.578, 9.411], [0.002, 0.018, 9.412], [-1.255, 1.466, 10.327], [-0.003, 2.978, 10.33], [-3.771, 5.029, 10.324], [-1.258, 5.029, 10.325], [-2.517, 2.988, 10.33], [-2.519, 6.542, 10.326], [-1.926, 5.178, 13.382], [-0.721, 1.655, 13.382], [-3.816, 3.844, 14.191], [1.169, 2.99, 14.191], [-1.324, 3.417, 15.055], [-0.065, 5.198, 15.054], [-2.62, 5.668, 15.787], [-0.029, 1.166, 15.788], [0.565, 3.416, 16.698], [-3.214, 3.418, 16.697], [-1.326, 4.754, 17.558], [-1.323, 2.08, 17.558], [-3.842, 5.198, 18.359], [-2.583, 6.977, 18.359], [-0.069, 3.865, 19.162], [-2.579, 2.969, 19.162], [-1.954, 5.197, 20.018], [-0.695, 1.637, 20.018], [1.197, 2.969, 20.872], [-3.846, 3.865, 20.873], [-1.324, 3.417, 21.676], [-0.065, 5.197, 21.676], [-2.581, 5.641, 22.476], [-0.067, 1.193, 22.476], [0.564, 3.417, 23.336], [-3.212, 3.416, 23.336]]}}], "notes_on_the_results": {"notes": ["at hole barriers under 0.59 eV the Fermi level is inside r²SCAN's own valence band, whose holes may hold the barrier up", "the search could add or remove atoms at the chemical potentials given, as if from a reservoir, and the interface energy includes what that gained; had the two crystals been their only source, with pure elements left over, the same cells would give 0.87 J/m², or less if those elements reacted in turn"]}, "run_times": ["structure search with the learned potential PET-MAD (130 atoms): 1,107 s on 16 vCPUs (AMD EPYC).", "r²SCAN relaxation in our DFT code (130 atoms): 187 s on 16 vCPUs (Intel Xeon).", "r²SCAN single point in our DFT code (130 atoms): 362 s on 16 vCPUs (Intel Xeon)."]}